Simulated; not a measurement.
{"formula": "Ra2NpAmO6", "space_group": "Fm-3m", "property": "refractive index and optical absorption", "method": {"name": "r²SCAN by independent particles, moved to HSE06's gap, without excitons, local fields, phonons or spin–orbit coupling", "program": "dft", "known_error": "In our test on PbTe, whose gap spin–orbit coupling nearly closes, this method falsely made it a solar cell of 28% efficiency."}, "notes": ["Spin–orbit coupling, which is left out, splits a partly filled f shell, and may change the gap and this spectrum markedly.", "The onsets share the error of HSE06's gap. We have no test on such magnets, and in our tests on four magnetic dioxides of actinides HSE06 missed the measured gap by 0.3 eV on average.", "The remaining notes are on the crystal's structure and ground state.", "Nearly all the compounds of Am and Ra from which the hull is built are copies of like elements' compounds, so a missing competing phase is likelier than usual.", "A partly filled 5f shell has several states in r²SCAN, and a calculation can end in one that is up to 0.1 eV per atom above the lowest, with another gap and another ranking of the magnetic orders. In our tests against measurement, r²SCAN bound trivalent americium too weakly, by about 0.8 eV for each Am atom, and tetravalent by 0.4. So it can make americium divalent where it really isn't.", "The ground state's moments on neptunium and americium are the spins alone, without the orbital moments that spin–orbit coupling brings. The real moments on neptunium and americium, and their order, may be quite different, or they may vanish.", "With spin–orbit coupling a gap in r²SCAN is usually too narrow, so it needn't be nearer the real one than the gap without.", "r²SCAN can choose the wrong magnetic order, or give one to a crystal that really has none."], "caution": "Some of these results are doubtful; see the notes after them.", "values": {"refractive_index_at_long_wavelengths": 2.21, "electronic_permittivity": 4.88, "refractive_index_at_589_nm": 2.38, "abbe_number": null, "onset_of_direct_absorption_at_1_per_μm_eV": 2.61, "onset_above_band_gap_eV": 0.15, "onset_of_direct_absorption_at_10_per_μm_eV": 2.87, "direct_absorption_at_589_nm_per_μm": 0, "efficiency_of_an_ideal_solar_cell_0.5_μm_thick_by_direct_absorption_percent": 9.6}, "structure": {"cell": {"a": 8.9}, "sites": [["Ra", "8c", 0.25, 0.25, 0.25], ["Np", "4a", 0, 0, 0], ["Am", "4b", 0.5, 0.5, 0.5], ["O", "24e", 0.241, 0, 0]], "relaxed_in": "r²SCAN", "starting_structure": "a guess, made by putting other elements into another crystal's structure, with its cell estimated from like compounds, by learned potentials and a fit to DFT's volumes"}, "ground_state": {"method": "r²SCAN", "program": "dft", "energy_above_hull_meV_per_atom": 6, "magnetic_order": "antiferromagnetic"}, "notes_on_the_results": {"notes": ["Spin–orbit coupling takes much of r²SCAN's gap, so this spectrum, which lacks it, may be far from the real one.", "Every transition is moved up by 2.25 eV, which makes the least direct gap 2.59 eV, as in HSE06. The band gap in HSE06 is 2.46 eV, and without phonons nothing is absorbed between the two.", "The transition across r²SCAN's least direct gap is forbidden or nearly so: its Kane energy 2|p|²/m is under 0.01 eV. No transition at that point up to 3.0 eV higher has a mean Kane energy of 1 eV.", "Some polarisation reaches 1 per μm at 2.61 eV, and at 3.82 eV all of them do, a spread of 1.21 eV. In between, the strongest absorption falls back to 0.77 per μm, at 3.61 eV.", "Up to 10 eV, the mean ε₂, smoothed by 0.1 eV, has 5 peaks, of which the lowest in energy and the most prominent are 5.7 at 3.1 eV, 6.1 at 3.8 eV, 1.8 at 4.9 eV and 3.5 at 7.7 eV.", "The mean index rises by 0.2836 from 656 to 486 nm, for an Abbe number of 4.9, which doesn't count, since the crystal absorbs at or near those wavelengths.", "Sunlight (AM1.5G) offers 6.6 mA/cm² above the band gap of 2.46 eV, of which a film 500 nm thick on a mirror, with no reflection at its front, absorbs 4.8 by direct transitions. With only the radiative loss of a perfect absorber with that gap, a film's efficiency would be 9.6%. That is as uncertain as the absorption near the edge.", "The shift exceeds the gap that it corrects, so the strength of the absorption near the edge is uncertain. Where that absorption is strong, the index is uncertain too, even at long wavelengths. In a magnet one shift for all transitions is crude, and those within an ion's own shell, which colour many such crystals, are missing. Its magnetic order, with its orbitals, has less symmetry than the given structure, and so adds to any difference between polarisations. Domains, or warmth, would average that part out. With Np and Am, spin–orbit coupling could lower the edge by anything from almost nothing to about 1.2 eV, and no value from this spectrum is corrected for that. If p, d or f levels of Np and Am form a band edge, spin–orbit coupling mixes them, which can brighten a weak or forbidden transition, though not one that parity forbids, and can shrink the spread between polarisations. r²SCAN misplaces the f levels of Np and Am, so the transitions from or to them are unreliable.", "The order of its spins splits polarisations that the given structure makes alike, so the spread of the onsets is unsure, and the birefringence may owe something to that order.", "The remaining notes are on the crystal's structure and ground state.", "In its magnetic order, a distortion strains the crystal by up to 1.2%, which is averaged out in the structure that is given.", "r²SCAN puts the filled 5f levels of neptunium and americium too high and the empty ones too low, so the real gap may be much wider than r²SCAN's, as it was by 1.5 to 2 eV in our tests of three dioxides."]}, "run_times": {"this_property": ["HSE06 single point with band energies, 2 runs (20 atoms, 18 k-points, bands at 4 k-points, spin-polarised): 9.6 to 15 min each on 32 vCPUs (Intel Xeon).", "PBEsol+U single point, 7 runs (20 atoms, 8 k-points, spin-polarised): 33 s to 1.8 min each on 4 vCPUs (Intel Xeon), summing to 6.6 min.", "PBEsol+U search for the lowest filling of the orbitals (20 atoms, 8 k-points, spin-polarised, light settings): 3.3 min on 4 vCPUs (Intel Xeon).", "r²SCAN single point with independent-particle optics, 2 runs (20 atoms, 108 k-points, spin-polarised): 58 s (1 k-point for the optics, 92 empty bands) and 13 min (139 empty bands, k·p interpolation between the k-points) on 16 vCPUs (Intel Xeon).", "Together these used 17 vCPU-hours."]}}